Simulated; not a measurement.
{"property": "core-level binding energies and their shifts (XPS)", "surface": "bare Cu₂O(111)", "species": "Si(nPr)Cl3 (trichloro(propyl)silane), after a reaction on the surface. It is split into C3H7Cl2Si (bonded to the surface's Cu and O) and Cl (bonded to the surface's Cu). Within the adsorbate 1 Si–Cl bond opened.", "structure_from": "r²SCAN+rVV10 in our DFT code relaxed it, after a search with a learned potential. That search was for the whole adsorbate and met this product on the way, so other products may lie lower, and the barrier to it wasn't calculated. In that functional it lies at -2.68 eV from the clean slab and the free adsorbate.", "series": ["Core levels of the products of the adsorption of Si(nPr)Cl3 on bare oxides, changing the oxide"], "slab": "The slab was cut from the bulk crystal, with 4 trilayers, of which the lowest 2 are held. Its back is bare and relaxed. Here its cell has 32 O, 64 Cu, Si, 3 C, 7 H and 3 Cl in all, on 1.24 nm², which makes 0.81 of the added species per nm². This is the stoichiometric face, whose singly bonded Cu have sunk sideways, 1.6 Å from their sites, and move easily. A face without them may be more stable, and wasn't tried. The clean face is metastable, as a rearranged form of a slab of 96 atoms lies about 0.1 eV lower in r²SCAN+rVV10.", "definition": "A binding energy is the energy that takes one electron out of that atom's core shell, with the other electrons relaxed and the nuclei held, as in the main line of an X-ray photoelectron spectrum (XPS). It counts from the clean face's vacuum level, with the substrate's own lines held where they are on the clean face, as spectra are aligned in practice. A measured spectrum counts from the sample's Fermi level, and so lies several eV lower, so it's the distances between the lines here, the substrate's included, that compare with one. A shift is this line less the other, so that a positive one is a higher binding energy. Its initial-state part is the change in the depth of the shell's Kohn–Sham level without a hole, and its final-state part is the rest, which is negative where the hole is better screened. Satellites, multiplets and vibrations are left out.", "method": "Plane-wave PAW DFT in VASP 6.6.1, in r²SCAN, HSE06 and PBEsol, all on that one structure, with a cutoff of 450 eV, real-space projectors, Gaussian smearing of 0.05 eV, the Γ point, and the Coulomb kernel cut off across the vacuum. The PAW files are O, Cu, Si_GW, C, H and Cl_GW. Each energy is the difference of two self-consistent total energies, with and without the hole (ΔSCF). The hole is spherical and has no spin, and the rest of the core is frozen. The runs have no spin. The electron leaves the slab. Our own classical correction turns the thin slab, with a hole in every cell, into a thick solid with one hole. It treats the hole as a charge in a layered dielectric (after Komsa and Pasquarello, Phys. Rev. Lett. 110, 095505, 2013), whose permittivity is the slab's own answer to a field in r²SCAN. With a hole the bands' fillings are held, with few or no empty bands, so VASP's warnings of too few bands and of their order are expected. The energy is minimised until a step gains under 3 meV, or for at most 16 steps (twice, if those still gain over 30), in PBEsol from the ground state's orbitals, and then in each other functional from the last one's. That aims at the state which grows out of the ground state, though where the hole pulls an empty level down, electrons can drift into it. Charges are Bader's, from critic2, and count the hole's own. They're only a rough guide to a shift, since a hole makes its atom's basin swell, and the border between two atoms of one element moves easily. So a species' gain of Bader electrons overstates what the hole draws from the slab, most of all where its atom is bonded to the surface. A bond here is a distance within about 0.4 Å of the sum of two covalent radii. For H that is 0.3 Å, so a line's fragment may be named without an H that bridges to the surface.", "scale": "The calculation gives only differences, so each functional is made to match one measured line of each element, which no shift depends on: Si 2p3/2 at 107.1 eV in SiH4 gas (our estimate from the 107.3 eV that Ozaki et al., 2016 give for Si 2p, which we take for the doublet's centre); Cl 2p3/2 at 207.39 eV in HCl gas (as given by Beach, 1985); C 1s at 290.84 eV in CH4 gas (as given by Wang and Chong, 2025); Cu 2p3/2 at 932.7 eV from the Fermi level in copper (as given by the X-Ray Data Booklet), with HSE06 made to match r²SCAN on Cu(hfac)(vtms) gas instead; O 1s at 539.9 eV in H2O gas (as given by Ozaki et al., 2016). ", "known_errors": "Our lab check was on OH, water and small molecules on oxides, half of them on TiO₂. r²SCAN missed 14 measured shifts between two lines of one element in one sample by 0.30 eV on average, or 11% of their mean size (HSE06 by 0.31 eV and PBEsol by 0.29 eV), and by 1.1 at most, and had the right sign in 14 of the 14 of 0.2 eV or more. It missed 4 distances between lines of unlike elements by 0.34 eV on average, or 0.16% (HSE06 by 0.26 eV and PBEsol by 0.53 eV), and by 0.5 at most. That met our own marks. It had no case like this one, with such a species on this sort of substrate, so these values' errors may be larger. A transition metal's own line in a compound is less sure: r²SCAN missed 6 measured shifts of Ti, Cr, Fe and Co between gases by 0.45 eV on average, or 18% (HSE06 by 0.30 eV). The scale of Cu is set in a metallic crystal, and carries over to other materials less well. On such scales r²SCAN's binding energies of gases were off from measurements by -0.1 to +0.1 eV for Sn, -1.2 to -0.3 eV for Ti, -1.1 to -0.3 eV for Cr, +0.3 to +0.4 eV for Fe and +0.2 to +0.9 eV for Co (at most 0.3%), and no other element was tested. A distance between such a line and another element's has that error too, and shifts between like compounds should be surer. On the molecules by which we chose the PAW files, r²SCAN's shifts differed on average from those of all-electron PySCF, whose whole core relaxes, by 0.18 eV for Si (7%; 6 molecules; 0.11 eV in the final-state part alone), 0.09 eV for Cl (3%; 7 molecules; 0.03 eV in the final-state part alone), 0.05 eV for C (1%; 10 molecules; 0.03 eV in the final-state part alone), 0.09 eV for Cu (16%; 3 molecules; 0.10 eV in the final-state part alone) and 0.03 eV for O (2%; 8 molecules; 0.05 eV in the final-state part alone). In tests on a few insulators and semiconductors, a line moved by 0.03 eV on average and 0.16 at most with the holes twice as far apart, at the same coverage (21 holes, in PBEsol); by 0.03 eV on average and 0.10 at most with a thicker slab (9 holes, in PBEsol); by 0.01 eV on average and 0.08 at most with a finer k-mesh (15 holes, in PBEsol); by 0.03 eV on average and 0.13 at most with a cutoff of 600 eV and exact projectors (9 holes, in r²SCAN). Between our thin slabs of one compound, the distance of the substrate's own lines from each other varies by up to about 0.4 eV (0.7 in SrTiO₃). No shift of a surface species from a free molecule was checked against measurements, and such a one also has the error of the face's vacuum level. The lines are for this coverage, and include the field of the species in the other cells. In three PBEsol tests outside metals, a quarter of the coverage moved a line by 0.14 to 0.37 eV, or 14 to 27% of the species' change to the vacuum level. A line also depends on its structure: bonds 0.02 Å shorter moved one molecule's Hf 4f by 0.22 eV.", "doubts_on_the_structure": ["Its slab is in a rearranged form, 0.1 eV below that of the clean face whose lines are given here, and its energy counts from that lower one."], "substrate": {"about": "Its own lines are of a hole on one atom near the clean slab's middle, which is only 4 Å under its outermost atoms, moved by their initial-state shifts to the mean of that element's atoms there.", "binding_energy_eV": {"Cu 2p3/2": {"r²SCAN": 937.39, "HSE06": 937.46, "PBEsol": 937.4}, "O 1s": {"r²SCAN": 535.73, "HSE06": 535.67, "PBEsol": 536.01}}, "standard_deviation_of_those_atoms'_levels_in_r²SCAN_eV": {"Cu": 0.1, "O": 0.0}, "electronic_permittivity_in_the_slab's_middle_in_r²SCAN": 9.5, "change_of_the_vacuum_level_from_the_clean_face's_in_r²SCAN_eV": -0.49}, "lines": [{"line": "Si 2p3/2", "atom": "Si1", "which_is": "Si in C3H7Cl2Si, bonded to C and 2 Cl, and to O of the surface", "atoms_like_it_with_itself": 1, "bond_lengths_ang": {"C": [1.84], "Cl": [2.03, 2.15], "surface O": [1.62]}, "height_over_the_clean_face's_outermost_heavy_atom_ang": 1.6, "doubt": "Its energy was slow to settle, probably as electrons drifted into a level that the hole pulls down. So every functional's value may include some or all of that transfer, and a measured line may be split, or lie higher. ", "binding_energy_eV": {"r²SCAN": 107.84, "HSE06": 108.01, "PBEsol": 107.67}, "shifts": [{"from": "free Si(nPr)Cl3's Si bonded to C and 3 Cl", "eV": {"r²SCAN": -1.06, "HSE06": -0.97, "PBEsol": -1.09}, "initial-state_part_in_r²SCAN_eV": 0.58, "final-state_part_in_r²SCAN_eV": -1.64}], "in_r²SCAN": {"bader_charge_without_and_with_the_hole_e": [2.9, 2.26], "species'_gain_of_bader_electrons_with_the_hole": 0.42, "correction_for_the_hole's_images_already_included_eV": 2.57}}, {"line": "Cl 2p3/2", "atom": "Cl2", "which_is": "Cl, bonded to Cu of the surface", "atoms_like_it_with_itself": 1, "bond_lengths_ang": {"surface Cu": [2.1]}, "height_over_the_clean_face's_outermost_heavy_atom_ang": 1.3, "binding_energy_eV": {"r²SCAN": 203.13, "HSE06": 203.08, "PBEsol": 203.2}, "shifts": [{"from": "free Si(nPr)Cl3's Cl bonded to Si", "eV": {"r²SCAN": -3.02, "HSE06": -3.06, "PBEsol": -2.93}, "initial-state_part_in_r²SCAN_eV": -0.79, "final-state_part_in_r²SCAN_eV": -2.23}], "in_r²SCAN": {"bader_charge_without_and_with_the_hole_e": [-0.59, 0.03], "species'_gain_of_bader_electrons_with_the_hole": 0.32, "correction_for_the_hole's_images_already_included_eV": 2.48}}, {"line": "C 1s", "atom": "C3", "which_is": "C in C3H7Cl2Si, bonded to 2 H, C and Si", "atoms_like_it_with_itself": 1, "bond_lengths_ang": {"H": [1.1, 1.1], "C": [1.54], "Si": [1.84]}, "height_over_the_clean_face's_outermost_heavy_atom_ang": 2.9, "binding_energy_eV": {"r²SCAN": 290.02, "HSE06": 290.08, "PBEsol": 290.07}, "shifts": [{"from": "free Si(nPr)Cl3's C bonded to 2 H, C and Si", "eV": {"r²SCAN": -0.59, "HSE06": -0.58, "PBEsol": -0.63}, "initial-state_part_in_r²SCAN_eV": 0.71, "final-state_part_in_r²SCAN_eV": -1.3}], "in_r²SCAN": {"bader_charge_without_and_with_the_hole_e": [-0.75, -1.4], "species'_gain_of_bader_electrons_with_the_hole": 0.21, "correction_for_the_hole's_images_already_included_eV": 2.83}}, {"line": "Cl 2p3/2", "atom": "Cl4", "which_is": "Cl in C3H7Cl2Si, bonded to Si, and to Cu of the surface", "atoms_like_it_with_itself": 1, "bond_lengths_ang": {"Si": [2.15], "surface Cu": [2.23]}, "height_over_the_clean_face's_outermost_heavy_atom_ang": 1.5, "binding_energy_eV": {"r²SCAN": 205.61, "HSE06": 205.64, "PBEsol": 205.55}, "shifts": [{"from": "free Si(nPr)Cl3's Cl bonded to Si", "eV": {"r²SCAN": -0.54, "HSE06": -0.5, "PBEsol": -0.58}, "initial-state_part_in_r²SCAN_eV": 1.43, "final-state_part_in_r²SCAN_eV": -1.97}], "in_r²SCAN": {"bader_charge_without_and_with_the_hole_e": [-0.7, -0.05], "species'_gain_of_bader_electrons_with_the_hole": 0.26, "correction_for_the_hole's_images_already_included_eV": 2.55}}, {"line": "Cl 2p3/2", "atom": "Cl5", "which_is": "Cl in C3H7Cl2Si, bonded to Si", "atoms_like_it_with_itself": 1, "bond_lengths_ang": {"Si": [2.03]}, "height_over_the_clean_face's_outermost_heavy_atom_ang": 2.2, "binding_energy_eV": {"r²SCAN": 205.33, "HSE06": 205.33, "PBEsol": 205.27}, "shifts": [{"from": "free Si(nPr)Cl3's Cl bonded to Si", "eV": {"r²SCAN": -0.82, "HSE06": -0.81, "PBEsol": -0.85}, "initial-state_part_in_r²SCAN_eV": 0.67, "final-state_part_in_r²SCAN_eV": -1.49}], "in_r²SCAN": {"bader_charge_without_and_with_the_hole_e": [-0.75, 0.0], "species'_gain_of_bader_electrons_with_the_hole": 0.21, "correction_for_the_hole's_images_already_included_eV": 2.7}}, {"line": "C 1s", "atom": "C6", "which_is": "C in C3H7Cl2Si, bonded to 3 H and C", "atoms_like_it_with_itself": 1, "bond_lengths_ang": {"H": [1.09, 1.1, 1.1], "C": [1.52]}, "height_over_the_clean_face's_outermost_heavy_atom_ang": 1.6, "binding_energy_eV": {"r²SCAN": 289.71, "HSE06": 289.8, "PBEsol": 289.63}, "shifts": [{"from": "free Si(nPr)Cl3's C bonded to 3 H and C", "eV": {"r²SCAN": -1.07, "HSE06": -1.0, "PBEsol": -1.18}, "initial-state_part_in_r²SCAN_eV": 0.82, "final-state_part_in_r²SCAN_eV": -1.89}], "in_r²SCAN": {"bader_charge_without_and_with_the_hole_e": [-0.06, -1.13], "species'_gain_of_bader_electrons_with_the_hole": 0.14, "correction_for_the_hole's_images_already_included_eV": 2.61}}, {"line": "C 1s", "atom": "C7", "which_is": "C in C3H7Cl2Si, bonded to 2 H and 2 C", "atoms_like_it_with_itself": 1, "bond_lengths_ang": {"H": [1.09, 1.1], "C": [1.52, 1.54]}, "height_over_the_clean_face's_outermost_heavy_atom_ang": 2.5, "binding_energy_eV": {"r²SCAN": 290.41, "HSE06": 290.46, "PBEsol": 290.4}, "shifts": [{"from": "free Si(nPr)Cl3's C bonded to 2 H and 2 C", "eV": {"r²SCAN": -0.6, "HSE06": -0.58, "PBEsol": -0.66}, "initial-state_part_in_r²SCAN_eV": 0.76, "final-state_part_in_r²SCAN_eV": -1.36}], "in_r²SCAN": {"bader_charge_without_and_with_the_hole_e": [0.07, -1.06], "species'_gain_of_bader_electrons_with_the_hole": 0.15, "correction_for_the_hole's_images_already_included_eV": 2.81}}, {"line": "Cu 2p3/2", "atom": "Cu8", "which_is": "surface Cu bonded to O, and to Cl of the species", "atoms_like_it_with_itself": 1, "bond_lengths_ang": {"O": [1.88], "species Cl": [2.23]}, "height_over_the_clean_face's_outermost_heavy_atom_ang": -0.7, "binding_energy_eV": {"r²SCAN": 937.8, "HSE06": 937.92, "PBEsol": 937.79}, "shifts": [{"from": "the substrate's own line", "eV": {"r²SCAN": 0.41, "HSE06": 0.46, "PBEsol": 0.39}, "initial-state_part_in_r²SCAN_eV": -0.25, "final-state_part_in_r²SCAN_eV": 0.66}], "in_r²SCAN": {"bader_charge_without_and_with_the_hole_e": [0.5, 1.05], "correction_for_the_hole's_images_already_included_eV": 2.27}}, {"line": "Cu 2p3/2", "atom": "Cu9", "which_is": "surface Cu bonded to O, and to Cl of the species", "atoms_like_it_with_itself": 1, "bond_lengths_ang": {"O": [1.85], "species Cl": [2.1]}, "height_over_the_clean_face's_outermost_heavy_atom_ang": -0.7, "binding_energy_eV": {"r²SCAN": 937.7, "HSE06": 937.79, "PBEsol": 937.69}, "shifts": [{"from": "the substrate's own line", "eV": {"r²SCAN": 0.3, "HSE06": 0.33, "PBEsol": 0.3}, "initial-state_part_in_r²SCAN_eV": 0.12, "final-state_part_in_r²SCAN_eV": 0.18}], "in_r²SCAN": {"bader_charge_without_and_with_the_hole_e": [0.5, 1.04], "correction_for_the_hole's_images_already_included_eV": 2.26}}, {"line": "O 1s", "atom": "O10", "which_is": "surface O bonded to 3 Cu, and to Si of the species", "atoms_like_it_with_itself": 1, "bond_lengths_ang": {"Cu": [1.94, 1.99, 2.01], "species Si": [1.62]}, "height_over_the_clean_face's_outermost_heavy_atom_ang": 0.1, "binding_energy_eV": {"r²SCAN": 537.14, "HSE06": 537.15, "PBEsol": 537.25}, "shifts": [{"from": "the substrate's own line", "eV": {"r²SCAN": 1.4, "HSE06": 1.47, "PBEsol": 1.24}, "initial-state_part_in_r²SCAN_eV": 0.63, "final-state_part_in_r²SCAN_eV": 0.77}], "in_r²SCAN": {"bader_charge_without_and_with_the_hole_e": [-1.43, -0.9], "correction_for_the_hole's_images_already_included_eV": 2.4}}], "agreement_of_the_functionals": {"shifts_whose_sign_they_agree_on": 10, "shifts_whose_sign_they_disagree_on": 0, "their_mean_span": "0.10 eV, or 10% of the shifts' mean size"}, "clean_face's_top_atoms'_binding_energies_in_r²SCAN_eV": ["O bonded to 3 Cu, 0.0 Å deep: 535.11", "Cu bonded to 2 O, 0.7 Å deep: 937.66", "O bonded to 4 Cu, 1.1 Å deep: 536.13", "Cu bonded to O, 1.2 Å deep: 937.54", "O bonded to 4 Cu, 2.5 Å deep: 535.58"], "structure": {"about": "In Å, with z along the outward normal. The atoms with lines are numbered, and the rest of the species and the slab's nearest atoms follow.", "cell_ang": [[11.965, 0.0, 0.0], [-5.982, 10.362, 0.0], [0.0, 0.0, 23.0]], "atoms": ["Si1 0.00 0.00 0.00", "Cl2 1.94 2.98 -0.31", "C3 -0.95 0.95 1.26", "Cl4 -0.97 -1.92 -0.10", "Cl5 1.89 -0.48 0.57", "C6 -2.52 2.52 -0.02", "C7 -2.40 1.30 0.89", "Cu8 -0.88 -2.39 -2.27", "Cu9 2.58 2.80 -2.31", "O10 -0.05 0.56 -1.52", "H -2.02 2.36 -0.98", "H -2.06 3.41 0.43", "H -3.57 2.76 -0.22", "H -2.96 1.50 1.81", "H -2.90 0.45 0.42", "H -0.92 0.34 2.17", "H -0.37 1.86 1.48", "O 2.90 2.92 -4.13", "O -0.11 -2.36 -3.99", "Cu -1.60 0.18 -2.62", "Cu 0.04 2.35 -2.39", "Cu 1.55 0.34 -2.73", "Cu 7.89 3.18 -2.62", "Cu -2.17 -4.64 -2.34", "Cu -3.52 -2.21 -2.39", "Cu -1.62 -3.16 -4.76", "Cu 1.43 1.96 -4.70", "Cu 5.54 3.13 -2.21", "O -0.38 4.17 -2.68", "Cu 1.00 5.34 -2.26", "Cu 4.39 0.37 -2.35", "Cu -1.88 5.15 -2.23", "Cu -0.04 -0.64 -4.66", "Cu 2.84 4.66 -4.76", "O 5.43 4.90 -2.69", "Cu 4.42 2.08 -4.76", "Cu 7.13 5.49 -2.26", "O -3.38 -0.39 -2.68", "O 2.30 6.47 -1.73", "Cu -4.86 0.67 -2.35", "O 9.00 2.81 -4.11"]}, "run_times": ["the ground state of a slab in VASP, in PBEsol and then r²SCAN and then HSE06, with its answer to a field (110 atoms): 2,980 s on 16 vCPUs (AMD EPYC).", "a core hole of a slab in VASP, in PBEsol and then r²SCAN and then HSE06, 10 runs (110 atoms): 1,627 to 4,266 s each on 16 vCPUs (AMD EPYC, Intel Xeon)."]}